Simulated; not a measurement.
{"material": "MgB₂ on diamond(110)", "family": "contacts to diamond", "design": {"semiconductor": "diamond", "face": "(110)", "contact": "MgB2", "termination": null}, "name": "MgB₂ on diamond(110)", "semiconductor": "diamond", "semiconductor_face": "(110)", "contact": "MgB2", "contact_structure": "relaxed from COD 1000026", "contact_space_group": "P6/mmm", "spin": "none, so any magnetic order is left out", "terminating_element": null, "segregated_element": null, "method": "Periodic cells of alternating semiconductor and contact, each with two interfaces and its own orientation of the contact, which takes the strain. The learned potential PET-MAD chose each cell's endings and arrangement. Our DFT code then relaxed all but the semiconductor's middle in r²SCAN (PAW, 480 eV). A barrier joins r²SCAN's Fermi level to the bulk's HSE06 band edges through the electrostatic potential in that middle, with spin–orbit coupling in the valence edge. It and the interface energy are means of the cell's two interfaces. The interface energy is against the bulk semiconductor and the strained contact, whose strain energy is the learned potential's, at the chemical potentials given, which are in the middle of any range that is left free, and against the pure element for any added atoms. That with no reservoir has each cell at the potentials that favour it least, of those that the two crystals allow. A relaxation has settled once its forces are under 0.12 eV/Å and the next step promises under 0.03 eV, or once they are under 0.35 eV/Å and two steps have gained under 0.03 eV.", "check_against_measurements": {"summary": "This method failed its comparison with measurements on such contacts. Against published hole barriers of 38 contacts on bare or terminated diamond, it was 0.62 eV off (root mean square), and 0.31 eV too high on average. The difference between two contacts or terminations was 0.66 eV off, which ties with the 0.67 eV of predicting none. Compounds and interface energies are unchecked. That comparison came before terminated faces were made to keep their order, and a rerun of most of those cases was no better. The calculated gap is 5.30 eV, against a measured 5.47 (as quoted by Baumann and Nemanich, Journal of Applied Physics 83, 2072, 1998). So these values are this method's, and aren't known to be a real contact's.", "properties": {}}, "notes": ["every interface is clean and at 0 K; the search lets the outer 3 to 4 Å of each crystal mix, which for a reactive metal can take up most or all of the contact, as that may be only 11 Å thick", "the search is short and can miss the lowest arrangement, and the barriers have no image lowering or band bending", "the k-mesh is shifted to leave out the zone's centre, so states at a band's very edge aren't sampled; a negative barrier means that the Fermi level lies in the band, and its size is rough", "VASP supplied the band edges' small steps from the k-mesh to the true extrema, and the spin–orbit shift"], "electron_barrier_eV": 4.37, "hole_barrier_eV": 0.93, "hse06_band_gap_eV": 5.3, "interface_energy_J_per_m2": 4.06, "interface_energy_with_no_reservoir_J_per_m2": 4.19, "values_are": "means over the cells", "cells_without_a_result": 0, "barrier_standard_error_eV": 0.08, "barrier_standard_error_is": "from these cells' scatter", "chemical_potentials_against_the_elements_eV": {"C": 0.0, "Mg": -0.27, "B": -0.14}, "cells": [{"contact_face": "(10-10)", "contact_strains_percent": [5.6, -5.4], "area_angstrom2": 53.8, "formula": "C154B50Mg25", "electron_barrier_eV": 4.58, "hole_barrier_eV": 0.72, "interface_energy_J_per_m2": 3.65, "k_mesh": [4, 4, 1], "largest_force_eV_per_angstrom": 0.269, "relaxation_settled": true, "thickest_mixed_layer_angstrom": 0.1, "contact_atoms": 75, "contact_atoms_over_3.6_angstrom_from_the_semiconductors": 45, "structure_from_the_learned_potential": {"lattice_angstrom": [[0.0, 7.121, 0.0], [-7.553, 0.0, 0.0], [-0.006, -0.002, 29.634]], "species": ["B", "B", "B", "B", "B", "B", "B", "B", "B", "B", "Mg", "Mg", "Mg", "Mg", "Mg", "B", "B", "B", "B", "C", "B", "C", "C", "C", "C", "C", "C", "C", "C", "C", "C", "C", "C", "C", "C", "C", "C", "C", "C", "C", "C", "C", "C", "C", "C", "C", "C", "C", "C", "C", "C", "C", "C", "C", "C", "C", "C", "C", "C", "C", "C", "C", "C", "C", "C", "C", "C", "C", "C", "C", "C", "C", "C", "C", "C", "C", "C", "C", "C", "C", "C", "C", "C", "C", "C", "C", "C", "C", "C", "C", "C", "C", "C", "C", "C", "C", "C", "C", "C", "C", "C", "C", "C", "C", "C", "C", "C", "C", "C", "C", "C", "C", "C", "C", "C", "C", "C", "C", "C", "C", "C", "C", "C", "C", "C", "C", "C", "C", "C", "C", "C", "C", "C", "C", "C", "C", "C", "C", "C", "C", "C", "C", "C", "C", "C", "C", "C", "C", "C", "C", "C", "C", "C", "C", "C", "C", "C", "C", "C", "C", "C", "C", "C", "C", "C", "C", "C", "C", "C", "C", "C", "C", "C", "B", "C", "B", "B", "B", "B", "Mg", "Mg", "Mg", "Mg", "Mg", "B", "B", "B", "B", "B", "B", "B", "B", "B", "B", "Mg", "Mg", "Mg", "Mg", "Mg", "B", "B", "B", "B", "B", "B", "B", "B", "B", "B", "Mg", "Mg", "Mg", "Mg", "Mg", "B", "B", "B", "B", "B", "B", "B", "B", "B", "B", "Mg", "Mg", "Mg", "Mg", "Mg"], "cartesian_positions_angstrom": [[-3.064, 0.921, -10.695], [-1.605, 5.254, -10.686], [-4.536, 3.805, -10.674], [-6.063, 6.635, -10.653], [-0.009, 2.347, -10.643], [-2.358, 6.627, -9.901], [-3.819, 2.393, -9.823], [-5.245, 5.259, -9.797], [-6.888, 0.895, -9.749], [-0.745, 3.777, -9.707], [-0.104, 5.923, -9.096], [-1.587, 1.592, -9.055], [-6.057, 3.132, -8.934], [-4.469, 0.267, -8.875], [-2.933, 4.509, -8.867], [-3.82, 2.462, -8.106], [-5.146, 5.289, -8.067], [-0.62, 3.924, -8.032], [-7.121, 0.698, -7.963], [-1.122, 5.265, -7.062], [-2.49, 6.073, -7.005], [-3.881, 5.322, -6.969], [-7.441, 6.3, -6.944], [-2.588, 2.605, -6.924], [-6.385, 1.784, -6.93], [-5.022, 2.59, -6.918], [-0.075, 2.773, -6.907], [-1.247, 1.793, -6.913], [-6.226, 5.401, -6.874], [-5.022, 6.271, -6.829], [-3.799, 1.72, -6.78], [-2.496, 7.1, -5.708], [-2.528, 3.578, -5.704], [-3.796, 4.433, -5.699], [-5.047, 3.546, -5.692], [-1.254, 0.883, -5.688], [-6.288, 4.45, -5.68], [-1.245, 4.464, -5.67], [-5.042, 0.035, -5.652], [-7.546, 0.005, -5.648], [-3.762, 0.835, -5.639], [-7.554, 3.588, -5.636], [-6.319, 0.921, -5.633], [-3.781, 5.338, -4.423], [-2.516, 6.225, -4.417], [-2.518, 2.673, -4.419], [-1.256, 1.781, -4.404], [-5.032, 2.667, -4.408], [-1.266, 5.348, -4.41], [-0.004, 6.231, -4.404], [-5.039, 6.237, -4.396], [0.001, 2.68, -4.394], [-6.291, 5.342, -4.406], [-3.769, 1.773, -4.396], [-6.297, 1.792, -4.388], [0.0, 0.0, -3.147], [-1.259, 4.451, -3.147], [0.0, 3.561, -3.147], [-1.259, 0.89, -3.147], [-5.036, 0.0, -3.147], [-6.294, 4.451, -3.147], [-5.036, 3.561, -3.147], [-6.294, 0.89, -3.147], [-2.518, 0.0, -3.147], [-3.777, 4.451, -3.147], [-2.518, 3.561, -3.147], [-3.777, 0.89, -3.147], [-6.294, 1.78, -1.888], [0.0, 6.231, -1.888], [-6.294, 5.341, -1.888], [0.0, 2.67, -1.888], [-3.777, 1.78, -1.888], [-5.036, 6.231, -1.888], [-3.777, 5.341, -1.888], [-5.036, 2.67, -1.888], [-1.259, 1.78, -1.888], [-2.518, 6.231, -1.888], [-1.259, 5.341, -1.888], [-2.518, 2.67, -1.888], [-5.036, 3.561, -0.629], [-6.294, 0.89, -0.629], [-5.036, 0.0, -0.629], [-6.294, 4.451, -0.629], [-2.518, 3.561, -0.629], [-3.777, 0.89, -0.629], [-2.518, 0.0, -0.629], [-3.777, 4.451, -0.629], [0.0, 3.561, -0.629], [-1.259, 0.89, -0.629], [0.0, 0.0, -0.629], [-1.259, 4.451, -0.629], [-3.777, 5.341, 0.629], [-5.036, 2.67, 0.629], [-3.777, 1.78, 0.629], [-5.036, 6.231, 0.629], [-1.259, 5.341, 0.629], [-2.518, 2.67, 0.629], [-1.259, 1.78, 0.629], [-2.518, 6.231, 0.629], [-6.294, 5.341, 0.629], [-7.553, 2.67, 0.629], [-6.294, 1.78, 0.629], [-7.553, 6.231, 0.629], [-2.518, 0.0, 1.888], [-3.777, 4.451, 1.888], [-2.518, 3.561, 1.888], [-3.777, 0.89, 1.888], [0.0, 0.0, 1.888], [-1.259, 4.451, 1.888], [0.0, 3.561, 1.888], [-1.259, 0.89, 1.888], [-5.036, 0.0, 1.888], [-6.294, 4.451, 1.888], [-5.036, 3.561, 1.888], [-6.294, 0.89, 1.888], [-1.259, 1.78, 3.147], [-2.518, 6.231, 3.147], [-1.259, 5.341, 3.147], [-2.518, 2.67, 3.147], [-6.294, 1.78, 3.147], [-7.553, 6.231, 3.147], [-6.294, 5.341, 3.147], [-7.553, 2.67, 3.147], [-3.777, 1.78, 3.147], [-5.036, 6.231, 3.147], [-3.777, 5.341, 3.147], [-5.036, 2.67, 3.147], [-6.298, 0.895, 4.399], [-6.29, 4.458, 4.408], [-7.557, 0.001, 4.401], [-5.034, 0.011, 4.393], [0.002, 3.567, 4.394], [-3.77, 0.894, 4.402], [-1.257, 4.453, 4.408], [-2.516, 3.567, 4.407], [-2.515, 0.002, 4.408], [-1.26, 0.896, 4.413], [-5.035, 3.561, 4.407], [-3.779, 4.453, 4.414], [-6.296, 1.797, 5.648], [-7.553, 6.233, 5.664], [-6.286, 5.347, 5.664], [-5.038, 6.244, 5.649], [-0.001, 2.686, 5.649], [-3.766, 1.775, 5.663], [-5.03, 2.672, 5.672], [-2.513, 2.677, 5.676], [-1.255, 1.786, 5.674], [-1.264, 5.351, 5.671], [-2.515, 6.229, 5.683], [-3.783, 5.338, 5.688], [-6.321, 0.922, 6.891], [-0.006, 3.591, 6.895], [-3.76, 0.828, 6.901], [-7.546, 7.127, 6.911], [-5.045, 0.037, 6.909], [-6.289, 4.447, 6.931], [-1.246, 4.469, 6.931], [-1.253, 0.878, 6.944], [-5.048, 3.548, 6.956], [-3.792, 4.423, 6.958], [-2.522, 3.574, 6.966], [-2.493, 7.099, 6.976], [-3.802, 1.716, 8.039], [-5.016, 6.27, 8.085], [-6.225, 5.406, 8.118], [-0.073, 2.774, 8.163], [-1.244, 1.789, 8.168], [-5.026, 2.583, 8.172], [-2.586, 2.595, 8.178], [-6.388, 1.784, 8.184], [-7.444, 6.301, 8.203], [-3.876, 5.316, 8.223], [-2.485, 6.068, 8.262], [-1.116, 5.26, 8.327], [-7.124, 0.705, 9.224], [-0.622, 3.92, 9.296], [-5.147, 5.285, 9.32], [-3.824, 2.466, 9.36], [-2.943, 4.506, 10.135], [-4.484, 0.266, 10.136], [-6.064, 3.133, 10.195], [-1.593, 1.588, 10.313], [-0.111, 5.924, 10.356], [-0.752, 3.776, 10.971], [-6.891, 0.89, 11.007], [-5.249, 5.258, 11.052], [-3.825, 2.391, 11.081], [-2.366, 6.624, 11.165], [-0.017, 2.345, 11.901], [-6.07, 6.632, 11.917], [-4.544, 3.804, 11.935], [-1.611, 5.253, 11.948], [-3.072, 0.922, 11.954], [-5.343, 1.657, 12.787], [-6.827, 4.498, 12.805], [-2.295, 3.079, 12.817], [-0.795, 0.229, 12.838], [-3.834, 5.926, 12.851], [-3.063, 0.943, 13.705], [-4.577, 3.79, 13.685], [-0.028, 2.368, 13.656], [-6.082, 6.645, 13.673], [-1.554, 5.208, 13.693], [-3.823, 2.365, 14.568], [-5.335, 5.213, 14.573], [-0.786, 3.795, 14.566], [-6.833, 0.945, 14.566], [-2.308, 6.64, 14.579], [-6.083, 3.077, 15.447], [-0.037, 5.928, 15.448], [-3.067, 4.496, 15.447], [-1.545, 1.66, 15.447], [-4.582, 0.232, 15.447], [-3.822, 2.365, 16.326], [-5.334, 5.213, 16.32], [-0.785, 3.795, 16.329], [-6.831, 0.943, 16.327], [-2.306, 6.64, 16.316], [-4.578, 3.791, 17.209], [-6.082, 6.645, 17.223], [-1.556, 5.209, 17.202], [-0.028, 2.368, 17.236], [-3.064, 0.944, 17.189], [-6.827, 4.498, 18.09], [-0.795, 0.229, 18.056], [-3.833, 5.926, 18.044], [-2.295, 3.08, 18.079], [-5.342, 1.657, 18.108]]}, "structure_relaxed_in_r2scan": {"lattice_angstrom": [[0.0, 7.121, 0.0], [-7.553, 0.0, 0.0], [0.0, -0.005, 29.692]], "species": ["B", "B", "B", "B", "B", "B", "B", "B", "B", "B", "Mg", "Mg", "Mg", "Mg", "Mg", "B", "B", "B", "B", "C", "B", "C", "C", "C", "C", "C", "C", "C", "C", "C", "C", "C", "C", "C", "C", "C", "C", "C", "C", "C", "C", "C", "C", "C", "C", "C", "C", "C", "C", "C", "C", "C", "C", "C", "C", "C", "C", "C", "C", "C", "C", "C", "C", "C", "C", "C", "C", "C", "C", "C", "C", "C", "C", "C", "C", "C", "C", "C", "C", "C", "C", "C", "C", "C", "C", "C", "C", "C", "C", "C", "C", "C", "C", "C", "C", "C", "C", "C", "C", "C", "C", "C", "C", "C", "C", "C", "C", "C", "C", "C", "C", "C", "C", "C", "C", "C", "C", "C", "C", "C", "C", "C", "C", "C", "C", "C", "C", "C", "C", "C", "C", "C", "C", "C", "C", "C", "C", "C", "C", "C", "C", "C", "C", "C", "C", "C", "C", "C", "C", "C", "C", "C", "C", "C", "C", "C", "C", "C", "C", "C", "C", "C", "C", "C", "C", "C", "C", "C", "C", "C", "C", "C", "C", "B", "C", "B", "B", "B", "B", "Mg", "Mg", "Mg", "Mg", "Mg", "B", "B", "B", "B", "B", "B", "B", "B", "B", "B", "Mg", "Mg", "Mg", "Mg", "Mg", "B", "B", "B", "B", "B", "B", "B", "B", "B", "B", "Mg", "Mg", "Mg", "Mg", "Mg", "B", "B", "B", "B", "B", "B", "B", "B", "B", "B", "Mg", "Mg", "Mg", "Mg", "Mg"], "cartesian_positions_angstrom": [[-3.101, 0.97, -10.691], [-1.611, 5.286, -10.691], [-4.575, 3.831, -10.679], [-6.086, 6.661, -10.654], [-0.04, 2.374, -10.639], [-2.37, 6.668, -9.952], [-3.85, 2.408, -9.845], [-5.273, 5.28, -9.816], [-6.929, 0.928, -9.752], [-0.776, 3.805, -9.715], [-0.096, 5.928, -9.076], [-1.647, 1.644, -9.012], [-6.095, 3.154, -8.88], [-4.478, 0.292, -8.826], [-2.937, 4.557, -8.844], [-3.849, 2.486, -8.112], [-5.143, 5.311, -8.069], [-0.65, 3.926, -8.034], [-7.196, 0.736, -7.953], [-1.124, 5.264, -7.05], [-2.485, 6.068, -6.939], [-3.875, 5.326, -6.967], [-7.457, 6.311, -6.94], [-2.579, 2.602, -6.925], [-6.392, 1.784, -6.933], [-5.028, 2.586, -6.925], [-0.064, 2.784, -6.897], [-1.221, 1.78, -6.914], [-6.236, 5.404, -6.865], [-5.028, 6.279, -6.837], [-3.795, 1.707, -6.804], [-2.493, 7.106, -5.694], [-2.525, 3.568, -5.71], [-3.798, 4.427, -5.703], [-5.047, 3.542, -5.698], [-1.25, 0.891, -5.672], [-6.286, 4.455, -5.67], [-1.244, 4.463, -5.664], [-5.044, 0.046, -5.642], [-7.551, 0.005, -5.64], [-3.764, 0.838, -5.637], [-7.555, 3.592, -5.631], [-6.32, 0.922, -5.634], [-3.782, 5.334, -4.423], [-2.517, 6.222, -4.416], [-2.514, 2.675, -4.419], [-1.258, 1.782, -4.407], [-5.036, 2.667, -4.411], [-1.266, 5.347, -4.408], [-0.0, 6.228, -4.403], [-5.043, 6.232, -4.404], [-0.002, 2.68, -4.395], [-6.291, 5.34, -4.4], [-3.768, 1.779, -4.401], [-6.3, 1.792, -4.393], [0.0, 0.0, -3.147], [-1.259, 4.451, -3.147], [0.0, 3.561, -3.147], [-1.259, 0.89, -3.147], [-5.036, 0.0, -3.147], [-6.294, 4.451, -3.147], [-5.036, 3.561, -3.147], [-6.294, 0.89, -3.147], [-2.518, 0.0, -3.147], [-3.777, 4.451, -3.147], [-2.518, 3.561, -3.147], [-3.777, 0.89, -3.147], [-6.294, 1.78, -1.888], [0.0, 6.231, -1.888], [-6.294, 5.341, -1.888], [0.0, 2.67, -1.888], [-3.777, 1.78, -1.888], [-5.036, 6.231, -1.888], [-3.777, 5.341, -1.888], [-5.036, 2.67, -1.888], [-1.259, 1.78, -1.888], [-2.518, 6.231, -1.888], [-1.259, 5.341, -1.888], [-2.518, 2.67, -1.888], [-5.036, 3.561, -0.629], [-6.294, 0.89, -0.629], [-5.036, 0.0, -0.629], [-6.294, 4.451, -0.629], [-2.518, 3.561, -0.629], [-3.777, 0.89, -0.629], [-2.518, 0.0, -0.629], [-3.777, 4.451, -0.629], [0.0, 3.561, -0.629], [-1.259, 0.89, -0.629], [0.0, 0.0, -0.629], [-1.259, 4.451, -0.629], [-3.777, 5.341, 0.629], [-5.036, 2.67, 0.629], [-3.777, 1.78, 0.629], [-5.036, 6.231, 0.629], [-1.259, 5.341, 0.629], [-2.518, 2.67, 0.629], [-1.259, 1.78, 0.629], [-2.518, 6.231, 0.629], [-6.294, 5.341, 0.629], [-7.553, 2.67, 0.629], [-6.294, 1.78, 0.629], [-7.553, 6.231, 0.629], [-2.518, 0.0, 1.888], [-3.777, 4.451, 1.888], [-2.518, 3.561, 1.888], [-3.777, 0.89, 1.888], [0.0, 0.0, 1.888], [-1.259, 4.451, 1.888], [0.0, 3.561, 1.888], [-1.259, 0.89, 1.888], [-5.036, 0.0, 1.888], [-6.294, 4.451, 1.888], [-5.036, 3.561, 1.888], [-6.294, 0.89, 1.888], [-1.259, 1.78, 3.147], [-2.518, 6.231, 3.147], [-1.259, 5.341, 3.147], [-2.518, 2.67, 3.147], [-6.294, 1.78, 3.147], [-7.553, 6.231, 3.147], [-6.294, 5.341, 3.147], [-7.553, 2.67, 3.147], [-3.777, 1.78, 3.147], [-5.036, 6.231, 3.147], [-3.777, 5.341, 3.147], [-5.036, 2.67, 3.147], [-6.3, 0.895, 4.402], [-6.29, 4.454, 4.407], [-7.555, -0.002, 4.404], [-5.041, 0.003, 4.401], [0.002, 3.566, 4.396], [-3.775, 0.886, 4.4], [-1.259, 4.448, 4.406], [-2.521, 3.565, 4.412], [-2.514, -0.0, 4.41], [-1.257, 0.894, 4.41], [-5.032, 3.562, 4.41], [-3.78, 4.455, 4.418], [-6.299, 1.796, 5.651], [-7.551, 6.226, 5.661], [-6.287, 5.339, 5.665], [-5.044, 6.236, 5.66], [-0.001, 2.684, 5.648], [-3.77, 1.777, 5.655], [-5.035, 2.669, 5.671], [-2.518, 2.674, 5.677], [-1.258, 1.788, 5.668], [-1.264, 5.347, 5.664], [-2.514, 6.223, 5.676], [-3.782, 5.339, 5.69], [-6.319, 0.921, 6.889], [-0.007, 3.585, 6.892], [-3.764, 0.837, 6.893], [-7.549, 7.124, 6.899], [-5.044, 0.044, 6.902], [-6.291, 4.447, 6.931], [-1.243, 4.465, 6.922], [-1.251, 0.885, 6.926], [-5.045, 3.544, 6.959], [-3.791, 4.423, 6.963], [-2.518, 3.563, 6.97], [-2.496, 7.103, 6.956], [-3.796, 1.705, 8.062], [-5.028, 6.276, 8.097], [-6.236, 5.4, 8.124], [-0.064, 2.776, 8.158], [-1.221, 1.772, 8.171], [-5.027, 2.584, 8.184], [-2.579, 2.599, 8.185], [-6.391, 1.78, 8.19], [-7.456, 6.307, 8.199], [-3.876, 5.322, 8.226], [-2.486, 6.066, 8.203], [-1.124, 5.261, 8.309], [-7.2, 0.732, 9.209], [-0.65, 3.922, 9.292], [-5.144, 5.307, 9.328], [-3.849, 2.482, 9.371], [-2.938, 4.552, 10.102], [-4.478, 0.288, 10.083], [-6.095, 3.148, 10.139], [-1.649, 1.641, 10.27], [-0.097, 5.924, 10.334], [-0.776, 3.801, 10.974], [-6.931, 0.924, 11.01], [-5.274, 5.275, 11.075], [-3.85, 2.402, 11.104], [-2.37, 6.663, 11.208], [-0.04, 2.369, 11.898], [-6.087, 6.656, 11.912], [-4.575, 3.826, 11.938], [-1.611, 5.281, 11.949], [-3.101, 0.964, 11.95], [-5.374, 1.679, 12.797], [-6.851, 4.517, 12.81], [-2.301, 3.114, 12.815], [-0.801, 0.263, 12.872], [-3.854, 5.95, 12.872], [-3.082, 0.971, 13.745], [-4.595, 3.814, 13.712], [-0.044, 2.394, 13.679], [-6.091, 6.671, 13.694], [-1.574, 5.242, 13.727], [-3.83, 2.384, 14.561], [-5.356, 5.238, 14.582], [-0.808, 3.83, 14.572], [-6.85, 0.978, 14.59], [-2.32, 6.663, 14.595], [-6.104, 3.105, 15.475], [-0.04, 5.963, 15.475], [-3.085, 4.522, 15.475], [-1.548, 1.685, 15.475], [-4.61, 0.259, 15.475], [-3.83, 2.384, 16.39], [-5.356, 5.239, 16.369], [-0.808, 3.83, 16.378], [-6.85, 0.978, 16.361], [-2.32, 6.663, 16.356], [-4.594, 3.814, 17.239], [-6.09, 6.67, 17.257], [-1.574, 5.242, 17.223], [-0.043, 2.393, 17.272], [-3.082, 0.971, 17.205], [-6.851, 4.517, 18.14], [-0.801, 0.263, 18.078], [-3.854, 5.95, 18.077], [-2.3, 3.114, 18.135], [-5.373, 1.679, 18.153]]}}, {"contact_face": "(0001)", "contact_strains_percent": [-0.5, -5.3], "area_angstrom2": 53.8, "formula": "C144B56Mg35", "electron_barrier_eV": 4.26, "hole_barrier_eV": 1.04, "interface_energy_J_per_m2": 4.11, "k_mesh": [6, 4, 1], "largest_force_eV_per_angstrom": 0.271, "relaxation_settled": true, "thickest_mixed_layer_angstrom": 0.0, "contact_atoms": 91, "contact_atoms_over_3.6_angstrom_from_the_semiconductors": 77, "structure_from_the_learned_potential": {"lattice_angstrom": [[-5.035, 0.0, 0.0], [-2.518, -10.682, 0.0], [1.267, 3.813, 31.408]], "species": ["B", "B", "B", "B", "B", "B", "B", "B", "B", "B", "B", "B", "B", "B", "Mg", "Mg", "Mg", "Mg", "Mg", "Mg", "Mg", "C", "C", "C", "C", "C", "C", "C", "C", "C", "C", "C", "C", "C", "C", "C", "C", "C", "C", "C", "C", "C", "C", "C", "C", "C", "C", "C", "C", "C", "C", "C", "C", "C", "C", "C", "C", "C", "C", "C", "C", "C", "C", "C", "C", "C", "C", "C", "C", "C", "C", "C", "C", "C", "C", "C", "C", "C", "C", "C", "C", "C", "C", "C", "C", "C", "C", "C", "C", "C", "C", "C", "C", "C", "C", "C", "C", "C", "C", "C", "C", "C", "C", "C", "C", "C", "C", "C", "C", "C", "C", "C", "C", "C", "C", "C", "C", "C", "C", "C", "C", "C", "C", "C", "C", "C", "C", "C", "C", "C", "C", "C", "C", "C", "C", "C", "C", "C", "C", "C", "C", "C", "C", "C", "C", "C", "C", "C", "C", "C", "C", "C", "C", "C", "C", "C", "C", "C", "C", "C", "C", "C", "C", "C", "C", "Mg", "Mg", "Mg", "Mg", "Mg", "Mg", "Mg", "B", "B", "B", "B", "B", "B", "B", "B", "B", "B", "B", "B", "B", "B", "Mg", "Mg", "Mg", "Mg", "Mg", "Mg", "Mg", "B", "B", "B", "B", "B", "B", "B", "B", "B", "B", "B", "B", "B", "B", "Mg", "Mg", "Mg", "Mg", "Mg", "Mg", "Mg", "B", "B", "B", "B", "B", "B", "B", "B", "B", "B", "B", "B", "B", "B", "Mg", "Mg", "Mg", "Mg", "Mg", "Mg", "Mg"], "cartesian_positions_angstrom": [[-2.918, -3.89, -10.504], [-4.635, -3.89, -10.504], [-2.916, -6.934, -10.478], [-4.636, -6.932, -10.478], [-2.099, -2.354, -10.481], [-5.453, -2.356, -10.481], [-2.09, -5.407, -10.476], [-5.463, -5.409, -10.476], [-2.935, -0.845, -10.462], [-4.617, -0.844, -10.461], [-4.63, -9.983, -10.455], [-5.463, -8.467, -10.454], [-2.089, -8.466, -10.454], [-2.922, -9.984, -10.453], [-3.776, -5.388, -8.902], [-3.774, -8.378, -8.874], [-3.775, -2.528, -8.813], [-1.257, -0.745, -8.801], [-1.258, -3.757, -8.637], [-6.292, -10.238, -8.569], [-6.292, -6.97, -8.565], [-5.032, -0.925, -6.93], [-6.297, -5.318, -6.935], [-2.525, -0.923, -6.929], [-2.535, -4.515, -6.928], [-5.024, -4.513, -6.926], [-1.261, -1.754, -6.923], [-5.032, -8.067, -6.907], [-2.525, -8.066, -6.902], [-6.296, -8.849, -6.89], [-3.777, -1.702, -6.873], [-3.778, -8.845, -6.832], [-3.779, -5.286, -6.811], [-1.264, -2.687, -5.7], [-2.524, -3.54, -5.691], [-3.777, -2.679, -5.692], [-5.035, -3.536, -5.69], [-2.523, -10.661, -5.678], [-6.294, -6.245, -5.69], [-2.513, -7.098, -5.671], [-5.029, -10.657, -5.676], [-3.774, -9.811, -5.677], [-5.038, -7.1, -5.676], [-6.297, -9.81, -5.673], [-3.775, -6.263, -5.668], [-5.043, -0.888, -4.415], [-2.515, -0.888, -4.415], [-1.26, -1.784, -4.415], [-2.521, -4.445, -4.417], [-5.04, -4.445, -4.414], [-2.519, -8.01, -4.414], [-6.296, -8.9, -4.407], [-5.039, -8.006, -4.411], [-3.78, -8.898, -4.403], [-6.298, -5.337, -4.419], [-3.779, -1.775, -4.413], [-3.78, -5.337, -4.402], [0.0, 0.0, -3.147], [-1.259, -2.67, -3.147], [-2.518, -7.121, -3.147], [-3.777, -9.792, -3.147], [-2.518, 0.0, -3.147], [-3.777, -2.67, -3.147], [-5.036, -7.121, -3.147], [-6.294, -9.792, -3.147], [-5.036, -3.561, -3.147], [-6.294, -6.231, -3.147], [-2.518, -3.561, -3.147], [-3.777, -6.231, -3.147], [-6.294, -8.902, -1.888], [-5.036, -0.89, -1.888], [-1.259, -5.341, -1.888], [-2.518, -8.011, -1.888], [-3.777, -8.902, -1.888], [-2.518, -0.89, -1.888], [-3.777, -5.341, -1.888], [-5.036, -8.011, -1.888], [-3.777, -1.78, -1.888], [-5.036, -4.451, -1.888], [-1.259, -1.78, -1.888], [-2.518, -4.451, -1.888], [-5.036, -7.121, -0.629], [-6.294, -9.792, -0.629], [-5.036, -3.561, -0.629], [-6.294, -6.231, -0.629], [-2.518, -7.121, -0.629], [-3.777, -9.792, -0.629], [-2.518, -3.561, -0.629], [-3.777, -6.231, -0.629], [-2.518, 0.0, -0.629], [-3.777, -2.67, -0.629], [0.0, 0.0, -0.629], [-1.259, -2.67, -0.629], [-3.777, -5.341, 0.629], [-5.036, -8.011, 0.629], [-3.777, -1.78, 0.629], [-5.036, -4.451, 0.629], [-6.294, -5.341, 0.629], [-2.518, -8.011, 0.629], [-1.259, -1.78, 0.629], [-2.518, -4.451, 0.629], [-3.777, -8.902, 0.629], [-2.518, -0.89, 0.629], [-6.294, -8.902, 0.629], [-5.036, -0.89, 0.629], [-2.518, -3.561, 1.888], [-3.777, -6.231, 1.888], [-2.518, 0.0, 1.888], [-3.777, -2.67, 1.888], [-5.036, -3.561, 1.888], [-6.294, -6.231, 1.888], [0.0, 0.0, 1.888], [-1.259, -2.67, 1.888], [-2.518, -7.121, 1.888], [-3.777, -9.792, 1.888], [-5.036, -7.121, 1.888], [-6.294, -9.792, 1.888], [-1.259, -1.78, 3.147], [-2.518, -4.451, 3.147], [-3.777, -8.902, 3.147], [-2.518, -0.89, 3.147], [-3.777, -1.78, 3.147], [-5.036, -4.451, 3.147], [-6.294, -8.902, 3.147], [-5.036, -0.89, 3.147], [-1.259, -5.341, 3.147], [-2.518, -8.011, 3.147], [-3.777, -5.341, 3.147], [-5.036, -8.011, 3.147], [-5.025, -3.557, 4.4], [-2.514, -10.678, 4.403], [-1.249, -2.67, 4.408], [-2.511, -3.554, 4.4], [-2.513, -7.121, 4.405], [-6.292, -6.228, 4.416], [-3.77, -2.667, 4.41], [-3.774, -6.234, 4.412], [-5.032, -10.677, 4.415], [-5.035, -7.116, 4.412], [-3.773, -9.786, 4.414], [-6.291, -9.788, 4.413], [-1.248, -1.755, 5.668], [-5.029, -0.906, 5.674], [-2.511, -4.461, 5.67], [-3.775, -1.754, 5.666], [-2.511, -0.905, 5.682], [-5.026, -4.472, 5.673], [-6.282, -5.317, 5.677], [-3.772, -5.32, 5.672], [-2.51, -8.018, 5.688], [-6.285, -8.871, 5.68], [-3.771, -8.871, 5.684], [-5.028, -8.015, 5.695], [-2.512, -10.613, 6.816], [-5.027, -3.506, 6.832], [-2.511, -7.04, 6.874], [-2.51, -3.506, 6.892], [-1.246, -2.724, 6.898], [-3.774, -2.723, 6.898], [-5.028, -7.093, 6.926], [-3.758, -9.842, 6.922], [-5.026, -10.655, 6.927], [-6.298, -9.845, 6.919], [-6.291, -6.262, 6.927], [-3.767, -6.261, 6.927], [-2.506, -1.621, 8.555], [-2.505, -4.89, 8.569], [-5.024, -9.086, 8.628], [-5.024, -6.08, 8.799], [-2.505, -7.855, 8.816], [-5.024, -3.032, 8.87], [-5.024, -0.037, 8.899], [-4.171, -4.635, 10.448], [-5.879, -4.634, 10.45], [-1.676, -3.118, 10.449], [-3.338, -3.117, 10.449], [-3.349, -6.177, 10.459], [-1.667, -6.177, 10.46], [-1.677, -0.059, 10.469], [-3.338, -0.058, 10.471], [-4.185, -7.688, 10.476], [-5.866, -7.686, 10.477], [-0.85, -1.584, 10.47], [-4.165, -1.585, 10.472], [-3.366, -9.222, 10.496], [-6.684, -9.223, 10.498], [-5.027, -0.063, 12.222], [-5.027, -9.215, 12.239], [-2.51, -7.69, 12.228], [-5.027, -3.114, 12.205], [-2.509, -1.588, 12.223], [-5.027, -6.162, 12.218], [-2.51, -4.639, 12.212], [-3.352, -9.219, 13.964], [-5.871, -7.693, 13.961], [-3.353, -6.166, 13.956], [-0.835, -1.591, 13.953], [-3.353, -0.064, 13.958], [-5.871, -4.642, 13.95], [-3.353, -3.116, 13.95], [-6.7, -9.22, 13.964], [-4.181, -7.694, 13.961], [-1.664, -6.168, 13.957], [-4.182, -1.592, 13.953], [-1.664, -0.066, 13.958], [-4.181, -4.643, 13.95], [-1.664, -3.118, 13.951], [-5.028, -0.064, 15.703], [-5.028, -9.218, 15.706], [-2.51, -7.692, 15.709], [-5.028, -3.117, 15.701], [-2.51, -1.591, 15.701], [-5.028, -6.166, 15.706], [-2.51, -4.641, 15.705], [-3.353, -9.222, 17.443], [-5.87, -7.696, 17.448], [-3.354, -6.17, 17.452], [-0.835, -1.594, 17.439], [-3.352, -0.067, 17.437], [-5.871, -4.645, 17.448], [-3.353, -3.12, 17.443], [-6.7, -9.223, 17.443], [-4.182, -7.697, 17.448], [-1.664, -6.172, 17.452], [-4.182, -1.595, 17.439], [-1.665, -0.068, 17.437], [-4.182, -4.646, 17.448], [-1.664, -3.121, 17.443], [-5.028, -0.066, 19.169], [-5.028, -9.223, 19.183], [-2.51, -7.694, 19.193], [-5.028, -3.121, 19.183], [-2.51, -1.595, 19.184], [-5.028, -6.172, 19.198], [-2.51, -4.646, 19.202]]}, "structure_relaxed_in_r2scan": {"lattice_angstrom": [[-5.035, 0.0, 0.0], [-2.518, -10.682, 0.0], [1.261, 3.821, 31.614]], "species": ["B", "B", "B", "B", "B", "B", "B", "B", "B", "B", "B", "B", "B", "B", "Mg", "Mg", "Mg", "Mg", "Mg", "Mg", "Mg", "C", "C", "C", "C", "C", "C", "C", "C", "C", "C", "C", "C", "C", "C", "C", "C", "C", "C", "C", "C", "C", "C", "C", "C", "C", "C", "C", "C", "C", "C", "C", "C", "C", "C", "C", "C", "C", "C", "C", "C", "C", "C", "C", "C", "C", "C", "C", "C", "C", "C", "C", "C", "C", "C", "C", "C", "C", "C", "C", "C", "C", "C", "C", "C", "C", "C", "C", "C", "C", "C", "C", "C", "C", "C", "C", "C", "C", "C", "C", "C", "C", "C", "C", "C", "C", "C", "C", "C", "C", "C", "C", "C", "C", "C", "C", "C", "C", "C", "C", "C", "C", "C", "C", "C", "C", "C", "C", "C", "C", "C", "C", "C", "C", "C", "C", "C", "C", "C", "C", "C", "C", "C", "C", "C", "C", "C", "C", "C", "C", "C", "C", "C", "C", "C", "C", "C", "C", "C", "C", "C", "C", "C", "C", "C", "Mg", "Mg", "Mg", "Mg", "Mg", "Mg", "Mg", "B", "B", "B", "B", "B", "B", "B", "B", "B", "B", "B", "B", "B", "B", "Mg", "Mg", "Mg", "Mg", "Mg", "Mg", "Mg", "B", "B", "B", "B", "B", "B", "B", "B", "B", "B", "B", "B", "B", "B", "Mg", "Mg", "Mg", "Mg", "Mg", "Mg", "Mg", "B", "B", "B", "B", "B", "B", "B", "B", "B", "B", "B", "B", "B", "B", "Mg", "Mg", "Mg", "Mg", "Mg", "Mg", "Mg"], "cartesian_positions_angstrom": [[-2.909, -3.879, -10.522], [-4.653, -3.876, -10.522], [-2.903, -6.925, -10.506], [-4.659, -6.923, -10.506], [-2.12, -2.345, -10.521], [-5.442, -2.348, -10.521], [-2.112, -5.4, -10.524], [-5.45, -5.404, -10.524], [-2.922, -0.829, -10.504], [-4.639, -0.825, -10.504], [-4.652, -9.971, -10.491], [-5.448, -8.459, -10.5], [-2.114, -8.455, -10.499], [-2.909, -9.974, -10.49], [-3.781, -5.394, -8.93], [-3.781, -8.379, -8.88], [-3.781, -2.454, -8.857], [-1.262, -0.746, -8.805], [-1.263, -3.789, -8.668], [-6.299, -10.172, -8.621], [-6.298, -6.957, -8.57], [-5.033, -0.932, -6.898], [-6.294, -5.289, -6.889], [-2.525, -0.938, -6.899], [-2.526, -4.501, -6.864], [-5.029, -4.498, -6.862], [-1.26, -1.747, -6.878], [-5.036, -8.074, -6.881], [-2.522, -8.07, -6.881], [-6.298, -8.845, -6.853], [-3.78, -1.718, -6.846], [-3.778, -8.852, -6.806], [-3.778, -5.276, -6.826], [-1.261, -2.673, -5.678], [-2.515, -3.533, -5.678], [-3.777, -2.684, -5.674], [-5.041, -3.531, -5.676], [-2.517, -10.666, -5.674], [-6.294, -6.245, -5.679], [-2.52, -7.098, -5.679], [-5.037, -10.671, -5.676], [-3.779, -9.821, -5.671], [-5.033, -7.101, -5.68], [-6.293, -9.81, -5.674], [-3.778, -6.249, -5.678], [-5.037, -0.891, -4.411], [-2.517, -0.892, -4.411], [-1.259, -1.777, -4.404], [-2.52, -4.447, -4.412], [-5.035, -4.45, -4.412], [-2.517, -8.011, -4.412], [-6.295, -8.9, -4.406], [-5.037, -8.013, -4.413], [-3.776, -8.899, -4.401], [-6.296, -5.334, -4.41], [-3.777, -1.776, -4.404], [-3.776, -5.336, -4.403], [0.0, 0.0, -3.147], [-1.259, -2.67, -3.147], [-2.518, -7.121, -3.147], [-3.777, -9.792, -3.147], [-2.518, 0.0, -3.147], [-3.777, -2.67, -3.147], [-5.036, -7.121, -3.147], [-6.294, -9.792, -3.147], [-5.036, -3.561, -3.147], [-6.294, -6.231, -3.147], [-2.518, -3.561, -3.147], [-3.777, -6.231, -3.147], [-6.294, -8.902, -1.888], [-5.036, -0.89, -1.888], [-1.259, -5.341, -1.888], [-2.518, -8.011, -1.888], [-3.777, -8.902, -1.888], [-2.518, -0.89, -1.888], [-3.777, -5.341, -1.888], [-5.036, -8.011, -1.888], [-3.777, -1.78, -1.888], [-5.036, -4.451, -1.888], [-1.259, -1.78, -1.888], [-2.518, -4.451, -1.888], [-5.036, -7.121, -0.629], [-6.294, -9.792, -0.629], [-5.036, -3.561, -0.629], [-6.294, -6.231, -0.629], [-2.518, -7.121, -0.629], [-3.777, -9.792, -0.629], [-2.518, -3.561, -0.629], [-3.777, -6.231, -0.629], [-2.518, 0.0, -0.629], [-3.777, -2.67, -0.629], [0.0, 0.0, -0.629], [-1.259, -2.67, -0.629], [-3.777, -5.341, 0.629], [-5.036, -8.011, 0.629], [-3.777, -1.78, 0.629], [-5.036, -4.451, 0.629], [-6.294, -5.341, 0.629], [-2.518, -8.011, 0.629], [-1.259, -1.78, 0.629], [-2.518, -4.451, 0.629], [-3.777, -8.902, 0.629], [-2.518, -0.89, 0.629], [-6.294, -8.902, 0.629], [-5.036, -0.89, 0.629], [-2.518, -3.561, 1.888], [-3.777, -6.231, 1.888], [-2.518, 0.0, 1.888], [-3.777, -2.67, 1.888], [-5.036, -3.561, 1.888], [-6.294, -6.231, 1.888], [0.0, 0.0, 1.888], [-1.259, -2.67, 1.888], [-2.518, -7.121, 1.888], [-3.777, -9.792, 1.888], [-5.036, -7.121, 1.888], [-6.294, -9.792, 1.888], [-1.259, -1.78, 3.147], [-2.518, -4.451, 3.147], [-3.777, -8.902, 3.147], [-2.518, -0.89, 3.147], [-3.777, -1.78, 3.147], [-5.036, -4.451, 3.147], [-6.294, -8.902, 3.147], [-5.036, -0.89, 3.147], [-1.259, -5.341, 3.147], [-2.518, -8.011, 3.147], [-3.777, -5.341, 3.147], [-5.036, -8.011, 3.147], [-5.036, -3.564, 4.403], [-2.519, -10.68, 4.405], [-1.259, -2.677, 4.408], [-2.517, -3.563, 4.409], [-2.518, -7.122, 4.405], [-6.295, -6.238, 4.407], [-3.778, -2.679, 4.408], [-3.778, -6.241, 4.406], [-5.038, -10.681, 4.412], [-5.038, -7.124, 4.409], [-3.778, -9.796, 4.406], [-6.296, -9.795, 4.407], [-1.257, -1.762, 5.672], [-5.037, -0.913, 5.677], [-2.519, -4.481, 5.672], [-3.779, -1.758, 5.67], [-2.517, -0.907, 5.681], [-5.032, -4.482, 5.673], [-6.291, -5.33, 5.668], [-3.778, -5.336, 5.668], [-2.526, -8.023, 5.676], [-6.302, -8.873, 5.668], [-3.78, -8.881, 5.671], [-5.038, -8.026, 5.679], [-2.521, -10.616, 6.821], [-5.04, -3.506, 6.801], [-2.524, -7.058, 6.844], [-2.524, -3.507, 6.844], [-1.265, -2.73, 6.876], [-3.781, -2.728, 6.874], [-5.041, -7.09, 6.874], [-3.774, -9.842, 6.859], [-5.038, -10.632, 6.889], [-6.303, -9.84, 6.856], [-6.305, -6.276, 6.894], [-3.778, -6.275, 6.896], [-2.521, -1.611, 8.565], [-2.521, -4.824, 8.618], [-5.039, -9.121, 8.66], [-5.039, -6.08, 8.799], [-2.521, -7.784, 8.855], [-5.039, -3.029, 8.874], [-5.038, -0.042, 8.924], [-4.168, -4.624, 10.484], [-5.91, -4.621, 10.485], [-1.671, -3.109, 10.492], [-3.371, -3.105, 10.492], [-3.38, -6.158, 10.499], [-1.662, -6.161, 10.5], [-1.672, -0.055, 10.515], [-3.37, -0.051, 10.515], [-4.182, -7.68, 10.515], [-5.895, -7.678, 10.515], [-0.881, -1.573, 10.498], [-4.16, -1.575, 10.497], [-3.394, -9.208, 10.515], [-6.684, -9.211, 10.515], [-5.038, -0.055, 12.284], [-5.038, -9.207, 12.286], [-2.521, -7.681, 12.285], [-5.038, -3.106, 12.27], [-2.521, -1.581, 12.276], [-5.038, -6.153, 12.275], [-2.521, -4.63, 12.27], [-3.372, -9.203, 14.039], [-5.891, -7.676, 14.038], [-3.373, -6.151, 14.036], [-0.855, -1.574, 14.033], [-3.373, -0.048, 14.037], [-5.891, -4.625, 14.031], [-3.374, -3.1, 14.033], [-6.704, -9.216, 14.038], [-4.185, -7.689, 14.039], [-1.668, -6.164, 14.036], [-4.186, -1.587, 14.033], [-1.668, -0.06, 14.037], [-4.185, -4.638, 14.032], [-1.668, -3.113, 14.032], [-5.038, -0.054, 15.802], [-5.038, -9.21, 15.803], [-2.52, -7.683, 15.804], [-5.038, -3.107, 15.801], [-2.52, -1.581, 15.799], [-5.038, -6.157, 15.804], [-2.52, -4.632, 15.802], [-3.373, -9.203, 17.569], [-5.89, -7.678, 17.572], [-3.372, -6.152, 17.574], [-0.855, -1.574, 17.566], [-3.372, -0.048, 17.566], [-5.891, -4.626, 17.57], [-3.372, -3.1, 17.569], [-6.702, -9.216, 17.568], [-4.185, -7.691, 17.572], [-1.667, -6.164, 17.574], [-4.185, -1.588, 17.566], [-1.668, -0.061, 17.566], [-4.185, -4.64, 17.571], [-1.667, -3.114, 17.568], [-5.038, -0.053, 19.32], [-5.038, -9.21, 19.322], [-2.52, -7.681, 19.331], [-5.038, -3.108, 19.327], [-2.52, -1.583, 19.32], [-5.038, -6.158, 19.336], [-2.52, -4.634, 19.334]]}}, {"contact_face": "(10-11)", "contact_strains_percent": [0.5, -1.0], "area_angstrom2": 53.8, "formula": "C192B51Mg24", "electron_barrier_eV": 4.4, "hole_barrier_eV": 0.9, "interface_energy_J_per_m2": 4.33, "k_mesh": [4, 4, 1], "largest_force_eV_per_angstrom": 0.344, "relaxation_settled": true, "thickest_mixed_layer_angstrom": 0.0, "contact_atoms": 75, "contact_atoms_over_3.6_angstrom_from_the_semiconductors": 48, "structure_from_the_learned_potential": {"lattice_angstrom": [[5.035, 3.561, 0.0], [-5.035, 7.121, 0.0], [-0.782, -4.178, 33.812]], "species": ["B", "B", "B", "B", "Mg", "Mg", "Mg", "Mg", "B", "B", "B", "B", "B", "B", "B", "B", "Mg", "Mg", "Mg", "Mg", "B", "B", "B", "B", "B", "B", "C", "C", "C", "C", "C", "C", "C", "C", "C", "C", "C", "C", "C", "C", "C", "C", "C", "C", "C", "C", "C", "C", "C", "C", "C", "C", "C", "C", "C", "C", "C", "C", "C", "C", "C", "C", "C", "C", "C", "C", "C", "C", "C", "C", "C", "C", "C", "C", "C", "C", "C", "C", "C", "C", "C", "C", "C", "C", "C", "C", "C", "C", "C", "C", "C", "C", "C", "C", "C", "C", "C", "C", "C", "C", "C", "C", "C", "C", "C", "C", "C", "C", "C", "C", "C", "C", "C", "C", "C", "C", "C", "C", "C", "C", "C", "C", "C", "C", "C", "C", "C", "C", "C", "C", "C", "C", "C", "C", "C", "C", "C", "C", "C", "C", "C", "C", "C", "C", "C", "C", "C", "C", "C", "C", "C", "C", "C", "C", "C", "C", "C", "C", "C", "C", "C", "C", "C", "C", "C", "C", "C", "C", "C", "C", "C", "C", "C", "C", "C", "C", "C", "C", "C", "C", "C", "C", "C", "C", "C", "C", "C", "C", "C", "C", "C", "C", "C", "C", "C", "C", "C", "C", "C", "C", "C", "C", "C", "C", "C", "C", "C", "C", "C", "C", "C", "C", "C", "C", "C", "C", "C", "C", "B", "B", "B", "B", "B", "B", "Mg", "Mg", "Mg", "Mg", "B", "B", "B", "B", "B", "B", "B", "Mg", "Mg", "Mg", "Mg", "B", "B", "B", "B", "B", "B", "B", "B", "Mg", "Mg", "Mg", "Mg", "B", "B", "B", "B", "B", "B", "B", "B", "Mg", "Mg", "Mg", "Mg", "B", "B", "B", "B"], "cartesian_positions_angstrom": [[3.537, 5.663, -14.204], [1.022, 3.866, -14.13], [-2.806, 6.508, -14.082], [-0.285, 8.272, -14.038], [3.354, 3.136, -13.828], [0.869, 1.385, -13.807], [2.108, 7.635, -13.766], [-0.405, 5.865, -13.753], [-0.532, 3.415, -13.44], [1.997, 5.19, -13.44], [-1.852, 7.804, -13.362], [0.627, 9.615, -13.295], [1.547, 6.031, -12.032], [-2.513, 8.582, -12.003], [-1.097, 4.157, -11.989], [0.044, 10.475, -11.938], [3.795, 5.334, -11.906], [-2.62, 6.158, -11.628], [1.292, 3.531, -11.608], [0.04, 7.918, -11.306], [1.196, 1.022, -11.006], [2.532, 7.009, -10.983], [3.396, 2.488, -10.918], [0.393, 5.519, -10.875], [4.645, 3.852, -10.419], [-0.8, 4.054, -10.389], [1.245, 1.854, -9.537], [2.517, 6.17, -9.518], [2.55, 2.68, -9.463], [-1.185, 1.714, -9.457], [-0.07, 2.757, -9.43], [-3.78, 5.425, -9.417], [1.23, 5.344, -9.423], [-1.23, 8.981, -9.398], [-0.028, 6.15, -9.408], [-2.511, 6.121, -9.399], [-1.251, 5.259, -9.343], [-0.008, 9.862, -9.319], [-2.506, 7.13, -8.239], [-1.254, 7.993, -8.23], [-0.003, 7.129, -8.233], [1.252, 7.99, -8.227], [2.527, 3.582, -8.217], [1.261, 0.906, -8.209], [1.255, 4.427, -8.204], [2.52, 7.093, -8.194], [3.791, 4.463, -8.158], [-0.011, 3.554, -8.131], [-1.272, 4.417, -8.093], [0.019, 0.032, -8.093], [-1.255, 8.909, -6.941], [-2.522, 6.239, -6.925], [-0.007, 6.231, -6.934], [1.273, 1.784, -6.938], [2.524, 2.676, -6.935], [1.248, 5.338, -6.936], [-3.771, 5.34, -6.932], [2.505, 6.218, -6.924], [-1.26, 1.786, -6.911], [0.009, 2.666, -6.902], [0.012, 9.794, -6.891], [-1.272, 5.343, -6.896], [-2.521, 7.127, -5.667], [-1.261, 8.016, -5.676], [0.0, 7.129, -5.672], [-3.772, 8.018, -5.662], [1.261, 8.016, -5.668], [1.255, 4.456, -5.667], [2.521, 3.572, -5.668], [2.514, 7.127, -5.667], [3.778, 4.459, -5.65], [-0.001, 3.567, -5.653], [-1.264, 4.462, -5.642], [-5.032, 7.123, -5.646], [1.26, 1.786, -4.402], [-3.778, 5.342, -4.404], [1.261, 5.343, -4.404], [-1.259, 8.903, -4.406], [2.519, 2.673, -4.411], [-2.52, 6.232, -4.406], [0.002, 6.233, -4.409], [0.0, 2.676, -4.403], [-1.26, 1.786, -4.395], [-1.259, 5.346, -4.391], [2.516, 6.236, -4.409], [-0.0, 9.795, -4.398], [-2.518, 7.121, -3.147], [1.259, 8.011, -3.147], [2.518, 3.561, -3.147], [-3.777, 8.011, -3.147], [0.0, 3.561, -3.147], [3.777, 4.451, -3.147], [0.0, 7.121, -3.147], [-1.259, 4.451, -3.147], [0.0, 0.0, -3.147], [-1.259, 8.011, -3.147], [-2.518, 3.561, -3.147], [1.259, 4.451, -3.147], [-1.259, 8.902, -1.888], [-2.518, 6.231, -1.888], [3.777, 5.341, -1.888], [2.518, 2.67, -1.888], [1.259, 5.341, -1.888], [0.0, 2.67, -1.888], [-3.777, 5.341, -1.888], [0.0, 6.231, -1.888], [1.259, 1.78, -1.888], [0.0, 9.792, -1.888], [-1.259, 5.341, -1.888], [2.518, 6.231, -1.888], [0.0, 0.0, -0.629], [-1.259, 8.011, -0.629], [0.0, 3.561, -0.629], [3.777, 4.451, -0.629], [-2.518, 3.561, -0.629], [1.259, 4.451, -0.629], [-2.518, 7.121, -0.629], [1.259, 8.011, -0.629], [2.518, 3.561, -0.629], [1.259, 0.89, -0.629], [0.0, 7.121, -0.629], [-1.259, 4.451, -0.629], [1.259, 1.78, 0.629], [0.0, 9.792, 0.629], [1.259, 5.341, 0.629], [0.0, 2.67, 0.629], [-1.259, 5.341, 0.629], [2.518, 6.231, 0.629], [-1.259, 8.902, 0.629], [-2.518, 6.231, 0.629], [-1.259, 1.78, 0.629], [2.518, 2.67, 0.629], [-3.777, 5.341, 0.629], [0.0, 6.231, 0.629], [2.518, 3.561, 1.888], [1.259, 0.89, 1.888], [-2.518, 3.561, 1.888], [1.259, 4.451, 1.888], [0.0, 7.121, 1.888], [-1.259, 4.451, 1.888], [0.0, 0.0, 1.888], [-1.259, 8.011, 1.888], [0.0, 3.561, 1.888], [3.777, 4.451, 1.888], [-2.518, 7.121, 1.888], [1.259, 8.011, 1.888], [-1.259, 1.78, 3.147], [2.518, 2.67, 3.147], [-1.259, 5.341, 3.147], [2.518, 6.231, 3.147], [-3.777, 5.341, 3.147], [0.0, 6.231, 3.147], [1.259, 1.78, 3.147], [0.0, 9.792, 3.147], [1.259, 5.341, 3.147], [0.0, 2.67, 3.147], [-1.259, 8.902, 3.147], [-2.518, 6.231, 3.147], [-0.005, 3.561, 4.394], [1.258, 8.015, 4.401], [0.004, -0.002, 4.402], [-1.267, 4.45, 4.404], [3.777, 4.445, 4.405], [2.512, 7.119, 4.405], [-3.775, 8.016, 4.404], [1.256, 4.452, 4.408], [0.002, 7.12, 4.408], [-2.516, 7.124, 4.404], [2.515, 3.56, 4.406], [-1.256, 8.012, 4.406], [-0.006, 2.67, 5.64], [1.265, 8.903, 5.657], [0.001, 9.792, 5.661], [3.768, 5.337, 5.662], [2.515, 6.231, 5.666], [-2.511, 6.237, 5.662], [-0.006, 6.231, 5.671], [-1.264, 5.338, 5.669], [1.262, 1.783, 5.66], [2.521, 2.67, 5.669], [1.255, 5.342, 5.673], [-1.253, 8.901, 5.669], [-0.009, 3.557, 6.884], [2.516, 7.125, 6.918], [1.262, 8.018, 6.913], [5.033, 3.566, 6.917], [-1.262, 4.45, 6.928], [1.262, 0.887, 6.916], [0.006, 7.122, 6.936], [-2.509, 7.129, 6.929], [3.76, 4.436, 6.93], [2.506, 3.551, 6.942], [1.253, 4.447, 6.933], [-1.248, 8.013, 6.933], [-0.021, 2.638, 8.087], [-3.761, 5.382, 8.138], [1.249, 1.775, 8.157], [0.011, 9.802, 8.182], [3.775, 5.32, 8.187], [-2.519, 6.26, 8.2], [-1.258, 5.357, 8.215], [-1.246, 8.92, 8.213], [0.003, 6.208, 8.217], [2.522, 6.22, 8.214], [1.266, 5.354, 8.224], [2.516, 2.645, 8.221], [0.004, 3.488, 9.317], [1.259, 8.043, 9.364], [-2.519, 3.637, 9.378], [0.028, 7.169, 9.394], [1.222, 4.369, 9.382], [-1.268, 4.37, 9.414], [-1.222, 7.992, 9.416], [-4.992, 7.09, 9.445], [2.483, 3.566, 9.447], [1.19, 0.952, 9.451], [-2.491, 7.178, 9.502], [3.779, 4.407, 9.524], [0.396, 2.385, 10.431], [0.935, 9.079, 10.642], [-0.367, 7.826, 10.873], [-2.509, 6.273, 10.89], [1.629, 3.755, 10.896], [3.798, 5.256, 10.978], [-0.055, 5.452, 11.272], [-1.293, 9.767, 11.476], [-2.457, 3.682, 11.57], [-3.9, 7.804, 11.789], [-0.106, 2.866, 11.928], [-1.589, 7.287, 11.98], [2.455, 4.807, 11.968], [-0.702, 3.771, 13.252], [1.76, 5.603, 13.297], [-2.101, 8.171, 13.363], [0.34, 10.075, 13.628], [0.288, 7.551, 13.689], [1.597, 3.114, 13.757], [-2.203, 5.764, 13.744], [4.063, 4.914, 13.774], [0.2, 5.12, 13.994], [-2.351, 3.363, 14.006], [-1.134, 9.501, 14.06], [-3.65, 7.706, 14.131], [3.293, 3.298, 15.508], [0.77, 1.514, 15.521], [2.087, 7.754, 15.442], [-0.427, 5.955, 15.434], [-0.605, 3.521, 15.837], [1.904, 5.301, 15.842], [-1.863, 7.947, 15.862], [0.653, 9.717, 15.916], [4.243, 4.626, 16.196], [1.733, 2.835, 16.183], [-1.995, 5.499, 16.167], [0.518, 7.28, 16.156], [3.635, 5.494, 17.622], [1.119, 3.71, 17.615], [-2.609, 6.366, 17.582], [-0.095, 8.142, 17.578], [-0.269, 5.69, 17.937], [2.254, 7.465, 17.937], [3.506, 3.05, 17.928], [0.98, 1.258, 17.929], [-0.442, 3.256, 18.335], [2.061, 5.028, 18.329], [-1.663, 7.706, 18.271], [0.847, 9.482, 18.288]]}, "structure_relaxed_in_r2scan": {"lattice_angstrom": [[5.035, 3.561, 0.0], [-5.035, 7.121, 0.0], [-0.915, -4.169, 33.817]], "species": ["B", "B", "B", "B", "Mg", "Mg", "Mg", "Mg", "B", "B", "B", "B", "B", "B", "B", "B", "Mg", "Mg", "Mg", "Mg", "B", "B", "B", "B", "B", "B", "C", "C", "C", "C", "C", "C", "C", "C", "C", "C", "C", "C", "C", "C", "C", "C", "C", "C", "C", "C", "C", "C", "C", "C", "C", "C", "C", "C", "C", "C", "C", "C", "C", "C", "C", "C", "C", "C", "C", "C", "C", "C", "C", "C", "C", "C", "C", "C", "C", "C", "C", "C", "C", "C", "C", "C", "C", "C", "C", "C", "C", "C", "C", "C", "C", "C", "C", "C", "C", "C", "C", "C", "C", "C", "C", "C", "C", "C", "C", "C", "C", "C", "C", "C", "C", "C", "C", "C", "C", "C", "C", "C", "C", "C", "C", "C", "C", "C", "C", "C", "C", "C", "C", "C", "C", "C", "C", "C", "C", "C", "C", "C", "C", "C", "C", "C", "C", "C", "C", "C", "C", "C", "C", "C", "C", "C", "C", "C", "C", "C", "C", "C", "C", "C", "C", "C", "C", "C", "C", "C", "C", "C", "C", "C", "C", "C", "C", "C", "C", "C", "C", "C", "C", "C", "C", "C", "C", "C", "C", "C", "C", "C", "C", "C", "C", "C", "C", "C", "C", "C", "C", "C", "C", "C", "C", "C", "C", "C", "C", "C", "C", "C", "C", "C", "C", "C", "C", "C", "C", "C", "C", "C", "B", "B", "B", "B", "B", "B", "Mg", "Mg", "Mg", "Mg", "B", "B", "B", "B", "B", "B", "B", "Mg", "Mg", "Mg", "Mg", "B", "B", "B", "B", "B", "B", "B", "B", "Mg", "Mg", "Mg", "Mg", "B", "B", "B", "B", "B", "B", "B", "B", "Mg", "Mg", "Mg", "Mg", "B", "B", "B", "B"], "cartesian_positions_angstrom": [[3.593, 5.603, -14.162], [1.052, 3.828, -14.107], [-2.733, 6.473, -14.065], [-0.228, 8.281, -14.036], [3.401, 3.118, -13.789], [0.917, 1.387, -13.825], [2.137, 7.619, -13.766], [-0.355, 5.842, -13.705], [-0.504, 3.359, -13.427], [2.033, 5.149, -13.412], [-1.789, 7.793, -13.343], [0.72, 9.622, -13.316], [1.558, 6.006, -12.02], [-2.464, 8.586, -11.998], [-1.123, 4.115, -12.014], [0.233, 10.555, -11.981], [3.79, 5.341, -11.837], [-2.556, 6.127, -11.584], [1.284, 3.531, -11.52], [0.013, 7.951, -11.238], [1.226, 0.982, -10.978], [2.54, 7.034, -10.978], [3.344, 2.503, -10.871], [0.385, 5.552, -10.874], [4.665, 3.804, -10.466], [-0.794, 4.092, -10.405], [1.24, 1.846, -9.527], [2.515, 6.191, -9.509], [2.531, 2.668, -9.439], [-1.197, 1.728, -9.451], [-0.073, 2.752, -9.444], [-3.776, 5.403, -9.421], [1.235, 5.365, -9.415], [-1.239, 8.973, -9.382], [-0.027, 6.168, -9.398], [-2.511, 6.148, -9.405], [-1.245, 5.263, -9.339], [-0.006, 9.847, -9.328], [-2.513, 7.131, -8.234], [-1.259, 7.993, -8.226], [-0.005, 7.136, -8.221], [1.254, 7.988, -8.223], [2.523, 3.583, -8.212], [1.256, 0.913, -8.21], [1.252, 4.433, -8.204], [2.52, 7.098, -8.194], [3.788, 4.46, -8.167], [-0.012, 3.554, -8.141], [-1.272, 4.425, -8.104], [0.016, 0.03, -8.111], [-1.257, 8.898, -6.936], [-2.525, 6.231, -6.93], [-0.006, 6.231, -6.937], [1.274, 1.788, -6.934], [2.528, 2.676, -6.937], [1.25, 5.337, -6.93], [-3.777, 5.338, -6.932], [2.507, 6.222, -6.927], [-1.262, 1.784, -6.915], [0.007, 2.664, -6.909], [0.006, 9.791, -6.9], [-1.268, 5.341, -6.898], [-2.522, 7.123, -5.673], [-1.262, 8.008, -5.672], [-0.001, 7.124, -5.677], [-3.772, 8.013, -5.667], [1.261, 8.007, -5.67], [1.257, 4.448, -5.665], [2.522, 3.564, -5.67], [2.516, 7.12, -5.664], [3.78, 4.451, -5.658], [0.0, 3.558, -5.654], [-1.261, 4.453, -5.648], [-5.03, 7.118, -5.65], [1.256, 1.781, -4.406], [-3.777, 5.341, -4.407], [1.258, 5.344, -4.407], [-1.261, 8.904, -4.41], [2.514, 2.67, -4.41], [-2.52, 6.233, -4.409], [-0.0, 6.234, -4.41], [-0.001, 2.671, -4.401], [-1.258, 1.781, -4.402], [-1.261, 5.344, -4.399], [2.518, 6.23, -4.406], [0.001, 9.791, -4.399], [-2.518, 7.121, -3.147], [1.259, 8.011, -3.147], [2.518, 3.561, -3.147], [-3.777, 8.011, -3.147], [0.0, 3.561, -3.147], [3.777, 4.451, -3.147], [0.0, 7.121, -3.147], [-1.259, 4.451, -3.147], [0.0, 0.0, -3.147], [-1.259, 8.011, -3.147], [-2.518, 3.561, -3.147], [1.259, 4.451, -3.147], [-1.259, 8.902, -1.888], [-2.518, 6.231, -1.888], [3.777, 5.341, -1.888], [2.518, 2.67, -1.888], [1.259, 5.341, -1.888], [0.0, 2.67, -1.888], [-3.777, 5.341, -1.888], [0.0, 6.231, -1.888], [1.259, 1.78, -1.888], [0.0, 9.792, -1.888], [-1.259, 5.341, -1.888], [2.518, 6.231, -1.888], [0.0, 0.0, -0.629], [-1.259, 8.011, -0.629], [0.0, 3.561, -0.629], [3.777, 4.451, -0.629], [-2.518, 3.561, -0.629], [1.259, 4.451, -0.629], [-2.518, 7.121, -0.629], [1.259, 8.011, -0.629], [2.518, 3.561, -0.629], [1.259, 0.89, -0.629], [0.0, 7.121, -0.629], [-1.259, 4.451, -0.629], [1.259, 1.78, 0.629], [0.0, 9.792, 0.629], [1.259, 5.341, 0.629], [0.0, 2.67, 0.629], [-1.259, 5.341, 0.629], [2.518, 6.231, 0.629], [-1.259, 8.902, 0.629], [-2.518, 6.231, 0.629], [-1.259, 1.78, 0.629], [2.518, 2.67, 0.629], [-3.777, 5.341, 0.629], [0.0, 6.231, 0.629], [2.518, 3.561, 1.888], [1.259, 0.89, 1.888], [-2.518, 3.561, 1.888], [1.259, 4.451, 1.888], [0.0, 7.121, 1.888], [-1.259, 4.451, 1.888], [0.0, 0.0, 1.888], [-1.259, 8.011, 1.888], [0.0, 3.561, 1.888], [3.777, 4.451, 1.888], [-2.518, 7.121, 1.888], [1.259, 8.011, 1.888], [-1.259, 1.78, 3.147], [2.518, 2.67, 3.147], [-1.259, 5.341, 3.147], [2.518, 6.231, 3.147], [-3.777, 5.341, 3.147], [0.0, 6.231, 3.147], [1.259, 1.78, 3.147], [0.0, 9.792, 3.147], [1.259, 5.341, 3.147], [0.0, 2.67, 3.147], [-1.259, 8.902, 3.147], [-2.518, 6.231, 3.147], [0.002, 3.559, 4.399], [1.258, 8.01, 4.402], [0.003, -0.001, 4.407], [-1.258, 4.449, 4.407], [3.775, 4.444, 4.404], [2.517, 7.12, 4.408], [-3.773, 8.011, 4.403], [1.258, 4.452, 4.403], [0.001, 7.117, 4.411], [-2.516, 7.122, 4.407], [2.513, 3.559, 4.41], [-1.256, 8.008, 4.408], [-0.006, 2.665, 5.645], [1.261, 8.895, 5.662], [0.002, 9.784, 5.662], [3.772, 5.332, 5.662], [2.518, 6.224, 5.662], [-2.517, 6.228, 5.662], [-0.002, 6.221, 5.67], [-1.265, 5.338, 5.674], [1.258, 1.777, 5.66], [2.521, 2.66, 5.667], [1.26, 5.335, 5.669], [-1.254, 8.894, 5.674], [-0.007, 3.556, 6.892], [2.515, 7.115, 6.919], [1.261, 8.009, 6.919], [5.037, 3.554, 6.919], [-1.266, 4.443, 6.928], [1.261, 0.882, 6.919], [0.001, 7.114, 6.934], [-2.513, 7.121, 6.928], [3.773, 4.434, 6.923], [2.514, 3.55, 6.928], [1.258, 4.445, 6.928], [-1.251, 8.005, 6.94], [-0.017, 2.644, 8.105], [-3.762, 5.372, 8.155], [1.248, 1.773, 8.166], [0.01, 9.796, 8.19], [3.772, 5.325, 8.174], [-2.519, 6.254, 8.204], [-1.256, 5.354, 8.211], [-1.247, 8.913, 8.217], [0.001, 6.211, 8.21], [2.517, 6.22, 8.196], [1.259, 5.361, 8.198], [2.517, 2.647, 8.207], [0.015, 3.512, 9.327], [1.262, 8.028, 9.371], [-2.514, 3.597, 9.386], [0.021, 7.157, 9.398], [1.237, 4.392, 9.35], [-1.269, 4.388, 9.41], [-1.233, 7.985, 9.432], [-5.005, 7.109, 9.446], [2.498, 3.58, 9.407], [1.187, 0.952, 9.461], [-2.509, 7.165, 9.507], [3.771, 4.428, 9.486], [0.382, 2.428, 10.481], [0.94, 9.039, 10.699], [-0.346, 7.778, 10.893], [-2.506, 6.217, 10.876], [1.67, 3.737, 10.821], [3.713, 5.32, 10.88], [-0.066, 5.386, 11.229], [-1.36, 9.719, 11.343], [-2.577, 3.694, 11.523], [-3.925, 7.74, 11.703], [-0.336, 2.761, 11.951], [-1.596, 7.248, 11.96], [2.386, 4.787, 11.934], [-0.84, 3.735, 13.234], [1.67, 5.582, 13.241], [-2.165, 8.158, 13.297], [0.264, 10.081, 13.577], [0.22, 7.515, 13.64], [1.501, 3.106, 13.636], [-2.254, 5.736, 13.714], [3.962, 4.886, 13.752], [0.11, 5.079, 13.947], [-2.453, 3.364, 13.957], [-1.199, 9.488, 13.977], [-3.716, 7.703, 14.035], [3.215, 3.296, 15.467], [0.684, 1.49, 15.484], [2.005, 7.737, 15.417], [-0.519, 5.934, 15.401], [-0.696, 3.51, 15.803], [1.815, 5.292, 15.797], [-1.928, 7.915, 15.839], [0.594, 9.686, 15.889], [4.175, 4.598, 16.165], [1.669, 2.798, 16.119], [-2.08, 5.482, 16.136], [0.436, 7.263, 16.119], [3.564, 5.473, 17.615], [1.045, 3.686, 17.596], [-2.696, 6.351, 17.58], [-0.181, 8.128, 17.56], [-0.35, 5.681, 17.928], [2.171, 7.46, 17.942], [3.426, 3.018, 17.937], [0.908, 1.228, 17.941], [-0.508, 3.236, 18.317], [1.992, 5.002, 18.31], [-1.75, 7.685, 18.26], [0.76, 9.462, 18.28]]}}, {"contact_face": "(11-20)", "contact_strains_percent": [1.4, -5.3], "area_angstrom2": 35.9, "formula": "C105B37Mg16", "electron_barrier_eV": 4.24, "hole_barrier_eV": 1.06, "interface_energy_J_per_m2": 4.16, "k_mesh": [6, 6, 1], "largest_force_eV_per_angstrom": 0.263, "relaxation_settled": true, "thickest_mixed_layer_angstrom": 0.0, "contact_atoms": 53, "contact_atoms_over_3.6_angstrom_from_the_semiconductors": 30, "structure_from_the_learned_potential": {"lattice_angstrom": [[5.035, 3.561, 0.0], [-5.035, 3.561, 0.0], [4.035, 0.591, 30.097]], "species": ["Mg", "B", "Mg", "B", "B", "B", "B", "B", "B", "Mg", "B", "Mg", "B", "B", "B", "B", "B", "C", "C", "C", "C", "C", "C", "C", "C", "C", "C", "C", "C", "C", "C", "C", "C", "C", "C", "C", "C", "C", "C", "C", "C", "C", "C", "C", "C", "C", "C", "C", "C", "C", "C", "C", "C", "C", "C", "C", "C", "C", "C", "C", "C", "C", "C", "C", "C", "C", "C", "C", "C", "C", "C", "C", "C", "C", "C", "C", "C", "C", "C", "C", "C", "C", "C", "C", "C", "C", "C", "C", "C", "C", "C", "C", "C", "C", "C", "C", "C", "C", "C", "C", "C", "C", "C", "C", "C", "C", "C", "C", "C", "C", "C", "C", "C", "C", "C", "C", "C", "C", "C", "C", "C", "C", "B", "B", "B", "B", "Mg", "Mg", "Mg", "B", "B", "B", "B", "Mg", "B", "B", "B", "B", "Mg", "Mg", "B", "B", "Mg", "Mg", "B", "B", "B", "B", "Mg", "Mg", "B", "B", "B", "B", "Mg", "Mg", "B", "B"], "cartesian_positions_angstrom": [[-0.291, 4.082, -12.383], [1.417, 5.84, -12.43], [-0.253, 0.496, -12.34], [-1.954, 2.311, -12.398], [3.118, 2.307, -12.376], [1.409, 2.268, -12.372], [0.514, 2.321, -10.979], [0.639, 5.719, -10.905], [-1.143, 2.338, -10.889], [2.276, 3.926, -10.881], [-1.135, 5.822, -10.792], [-2.866, 4.119, -10.625], [-0.052, 6.422, -9.609], [-0.141, 2.746, -9.574], [1.431, 5.398, -9.452], [-1.874, 2.144, -9.298], [-1.756, 5.776, -9.195], [-0.022, 0.13, -8.264], [-0.028, 3.617, -8.247], [1.276, 4.395, -8.239], [2.59, 3.484, -8.181], [-1.318, 0.968, -8.169], [-1.31, 4.514, -8.165], [-2.492, 3.545, -8.152], [-3.754, 4.387, -8.143], [1.266, 1.794, -6.967], [-0.014, 2.681, -6.955], [0.003, 6.219, -6.944], [1.274, 5.318, -6.939], [2.534, 2.661, -6.901], [-1.267, 1.788, -6.899], [-2.515, 2.662, -6.895], [-1.259, 5.343, -6.885], [0.004, 3.559, -5.672], [-3.778, 4.449, -5.667], [0.004, -0.002, -5.679], [1.262, 4.445, -5.659], [2.523, 3.56, -5.663], [3.783, 4.451, -5.649], [-2.522, 3.562, -5.649], [-1.254, 4.444, -5.651], [1.265, 1.784, -4.408], [0.0, 6.229, -4.406], [0.009, 2.668, -4.406], [1.257, 5.344, -4.401], [-1.252, 1.785, -4.397], [2.522, 2.675, -4.403], [-2.518, 2.666, -4.397], [-1.257, 5.338, -4.4], [-2.518, 3.561, -3.147], [1.259, 4.451, -3.147], [0.0, 0.0, -3.147], [-1.259, 4.451, -3.147], [0.0, 3.561, -3.147], [-1.259, 0.89, -3.147], [2.518, 3.561, -3.147], [1.259, 0.89, -3.147], [-1.259, 5.341, -1.888], [-2.518, 2.67, -1.888], [1.259, 1.78, -1.888], [0.0, 6.231, -1.888], [1.259, 5.341, -1.888], [0.0, 2.67, -1.888], [-1.259, 1.78, -1.888], [2.518, 2.67, -1.888], [0.0, 0.0, -0.629], [-1.259, 4.451, -0.629], [2.518, 3.561, -0.629], [1.259, 0.89, -0.629], [-2.518, 3.561, -0.629], [1.259, 4.451, -0.629], [0.0, 3.561, -0.629], [-1.259, 0.89, -0.629], [1.259, 1.78, 0.629], [0.0, 6.231, 0.629], [-1.259, 1.78, 0.629], [2.518, 2.67, 0.629], [-1.259, 5.341, 0.629], [-2.518, 2.67, 0.629], [1.259, 5.341, 0.629], [0.0, 2.67, 0.629], [2.518, 3.561, 1.888], [1.259, 0.89, 1.888], [0.0, 3.561, 1.888], [-1.259, 0.89, 1.888], [0.0, 0.0, 1.888], [-1.259, 4.451, 1.888], [-2.518, 3.561, 1.888], [1.259, 4.451, 1.888], [-1.259, 1.78, 3.147], [2.518, 2.67, 3.147], [1.259, 5.341, 3.147], [0.0, 2.67, 3.147], [1.259, 1.78, 3.147], [0.0, 6.231, 3.147], [-1.259, 5.341, 3.147], [-2.518, 2.67, 3.147], [-1.266, 4.456, 4.392], [1.258, 4.442, 4.396], [-3.778, 4.456, 4.403], [-1.256, 0.889, 4.392], [0.004, -0.003, 4.414], [2.52, 3.557, 4.413], [-0.007, 3.561, 4.408], [-2.522, 3.56, 4.415], [1.254, 1.795, 5.657], [2.508, 2.66, 5.668], [0.006, 2.669, 5.671], [1.262, 5.356, 5.679], [-2.514, 2.665, 5.686], [-1.266, 5.344, 5.691], [0.0, 6.223, 5.686], [-1.251, 1.781, 5.688], [-1.26, 4.396, 6.83], [1.252, 4.424, 6.83], [3.771, 4.393, 6.829], [1.255, 0.912, 6.894], [-2.526, 3.576, 6.961], [0.002, 0.008, 6.967], [2.509, 3.625, 6.98], [-0.0, 3.626, 6.987], [1.253, 1.672, 8.157], [0.312, 2.842, 8.436], [-2.926, 2.826, 8.417], [2.195, 2.843, 8.432], [0.402, 6.375, 8.421], [-1.357, 4.678, 8.845], [-1.167, 1.115, 8.846], [1.254, 4.663, 10.012], [-2.124, 2.862, 10.021], [-0.405, 6.42, 10.024], [2.93, 2.954, 10.055], [-0.424, 2.954, 10.058], [1.256, 1.061, 10.224], [2.102, 2.901, 11.566], [0.408, 2.901, 11.565], [-2.942, 2.853, 11.574], [0.417, 6.413, 11.573], [-1.273, 1.106, 11.644], [-1.254, 4.667, 11.645], [2.924, 2.878, 13.112], [-2.108, 2.875, 13.109], [1.254, 4.659, 13.131], [1.254, 1.096, 13.146], [-0.418, 6.436, 13.106], [-0.414, 2.878, 13.11], [0.408, 2.878, 14.643], [0.41, 6.433, 14.649], [-1.264, 4.658, 14.654], [-1.266, 1.095, 14.654], [2.1, 2.878, 14.649], [-2.935, 2.876, 14.652], [-2.109, 2.884, 16.193], [2.931, 2.886, 16.182], [1.257, 1.1, 16.167], [1.252, 4.66, 16.175], [-0.417, 2.88, 16.175], [-0.423, 6.426, 16.172]]}, "structure_relaxed_in_r2scan": {"lattice_angstrom": [[5.035, 3.561, 0.0], [-5.035, 3.561, 0.0], [3.951, 0.615, 30.192]], "species": ["Mg", "B", "Mg", "B", "B", "B", "B", "B", "B", "Mg", "B", "Mg", "B", "B", "B", "B", "B", "C", "C", "C", "C", "C", "C", "C", "C", "C", "C", "C", "C", "C", "C", "C", "C", "C", "C", "C", "C", "C", "C", "C", "C", "C", "C", "C", "C", "C", "C", "C", "C", "C", "C", "C", "C", "C", "C", "C", "C", "C", "C", "C", "C", "C", "C", "C", "C", "C", "C", "C", "C", "C", "C", "C", "C", "C", "C", "C", "C", "C", "C", "C", "C", "C", "C", "C", "C", "C", "C", "C", "C", "C", "C", "C", "C", "C", "C", "C", "C", "C", "C", "C", "C", "C", "C", "C", "C", "C", "C", "C", "C", "C", "C", "C", "C", "C", "C", "C", "C", "C", "C", "C", "C", "C", "B", "B", "B", "B", "Mg", "Mg", "Mg", "B", "B", "B", "B", "Mg", "B", "B", "B", "B", "Mg", "Mg", "B", "B", "Mg", "Mg", "B", "B", "B", "B", "Mg", "Mg", "B", "B", "B", "B", "Mg", "Mg", "B", "B"], "cartesian_positions_angstrom": [[-0.232, 4.081, -12.428], [1.481, 5.833, -12.422], [-0.185, 0.521, -12.392], [-1.878, 2.274, -12.433], [3.185, 2.332, -12.401], [1.469, 2.272, -12.399], [0.6, 2.38, -11.004], [0.673, 5.812, -10.918], [-1.067, 2.312, -10.926], [2.315, 3.939, -10.895], [-1.101, 5.859, -10.813], [-2.82, 4.112, -10.649], [-0.024, 6.376, -9.6], [-0.111, 2.764, -9.614], [1.52, 5.433, -9.427], [-1.8, 2.027, -9.377], [-1.795, 5.77, -9.228], [-0.02, 0.082, -8.23], [-0.03, 3.62, -8.266], [1.288, 4.404, -8.225], [2.583, 3.475, -8.184], [-1.311, 0.939, -8.183], [-1.328, 4.506, -8.186], [-2.528, 3.558, -8.13], [-3.767, 4.394, -8.146], [1.252, 1.801, -6.96], [-0.018, 2.692, -6.959], [-0.001, 6.218, -6.939], [1.27, 5.319, -6.932], [2.523, 2.661, -6.903], [-1.267, 1.787, -6.914], [-2.522, 2.656, -6.901], [-1.267, 5.338, -6.896], [0.003, 3.56, -5.672], [-3.787, 4.454, -5.668], [-0.0, -0.001, -5.68], [1.259, 4.448, -5.662], [2.517, 3.56, -5.663], [3.779, 4.453, -5.659], [-2.527, 3.565, -5.658], [-1.255, 4.442, -5.66], [1.261, 1.786, -4.407], [-0.005, 6.23, -4.408], [0.001, 2.666, -4.408], [1.253, 5.343, -4.405], [-1.26, 1.782, -4.403], [2.522, 2.673, -4.404], [-2.523, 2.671, -4.402], [-1.259, 5.334, -4.406], [-2.518, 3.561, -3.147], [1.259, 4.451, -3.147], [0.0, 0.0, -3.147], [-1.259, 4.451, -3.147], [0.0, 3.561, -3.147], [-1.259, 0.89, -3.147], [2.518, 3.561, -3.147], [1.259, 0.89, -3.147], [-1.259, 5.341, -1.888], [-2.518, 2.67, -1.888], [1.259, 1.78, -1.888], [0.0, 6.231, -1.888], [1.259, 5.341, -1.888], [0.0, 2.67, -1.888], [-1.259, 1.78, -1.888], [2.518, 2.67, -1.888], [0.0, 0.0, -0.629], [-1.259, 4.451, -0.629], [2.518, 3.561, -0.629], [1.259, 0.89, -0.629], [-2.518, 3.561, -0.629], [1.259, 4.451, -0.629], [0.0, 3.561, -0.629], [-1.259, 0.89, -0.629], [1.259, 1.78, 0.629], [0.0, 6.231, 0.629], [-1.259, 1.78, 0.629], [2.518, 2.67, 0.629], [-1.259, 5.341, 0.629], [-2.518, 2.67, 0.629], [1.259, 5.341, 0.629], [0.0, 2.67, 0.629], [2.518, 3.561, 1.888], [1.259, 0.89, 1.888], [0.0, 3.561, 1.888], [-1.259, 0.89, 1.888], [0.0, 0.0, 1.888], [-1.259, 4.451, 1.888], [-2.518, 3.561, 1.888], [1.259, 4.451, 1.888], [-1.259, 1.78, 3.147], [2.518, 2.67, 3.147], [1.259, 5.341, 3.147], [0.0, 2.67, 3.147], [1.259, 1.78, 3.147], [0.0, 6.231, 3.147], [-1.259, 5.341, 3.147], [-2.518, 2.67, 3.147], [-1.266, 4.448, 4.395], [1.259, 4.45, 4.401], [-3.778, 4.45, 4.399], [-1.254, 0.891, 4.397], [0.001, 0.0, 4.416], [2.52, 3.567, 4.414], [-0.002, 3.568, 4.414], [-2.522, 3.558, 4.417], [1.259, 1.798, 5.647], [2.52, 2.659, 5.661], [-0.002, 2.659, 5.659], [1.254, 5.359, 5.684], [-2.522, 2.66, 5.688], [-1.259, 5.342, 5.675], [-0.003, 6.224, 5.686], [-1.261, 1.786, 5.678], [-1.266, 4.408, 6.831], [1.259, 4.375, 6.788], [3.779, 4.409, 6.829], [1.258, 0.918, 6.878], [-2.524, 3.573, 6.958], [0.004, 0.017, 6.957], [2.515, 3.62, 6.971], [-0.0, 3.624, 6.972], [1.261, 1.707, 8.142], [0.317, 2.885, 8.44], [-2.933, 2.9, 8.471], [2.198, 2.883, 8.439], [0.409, 6.473, 8.472], [-1.333, 4.717, 8.826], [-1.194, 1.155, 8.824], [1.256, 4.717, 10.033], [-2.116, 2.898, 10.044], [-0.408, 6.473, 10.035], [2.907, 3.005, 10.084], [-0.393, 3.002, 10.086], [1.258, 1.085, 10.212], [2.123, 2.931, 11.596], [0.388, 2.933, 11.607], [-2.926, 2.885, 11.61], [0.402, 6.454, 11.608], [-1.268, 1.139, 11.654], [-1.256, 4.708, 11.659], [2.902, 2.897, 13.158], [-2.13, 2.894, 13.167], [1.255, 4.676, 13.151], [1.25, 1.117, 13.162], [-0.396, 6.454, 13.146], [-0.393, 2.896, 13.155], [0.385, 2.904, 14.705], [0.382, 6.461, 14.704], [-1.267, 4.68, 14.704], [-1.265, 1.118, 14.709], [2.123, 2.914, 14.689], [-2.92, 2.906, 14.702], [-2.127, 2.913, 16.262], [2.9, 2.905, 16.241], [1.244, 1.125, 16.246], [1.234, 4.696, 16.26], [-0.408, 2.887, 16.235], [-0.418, 6.45, 16.215]]}}], "notes_on_the_results": {"notes": ["the search could add or remove atoms at the chemical potentials given, as if from a reservoir, and the interface energy includes what that gained; had the two crystals been their only source, with pure elements left over, the same cells would give 4.19 J/m², or less if those elements reacted in turn"]}, "run_times": ["structure search with the learned potential PET-MAD, 6 runs (147 to 267 atoms): 695 to 1,551 s each on 16 vCPUs (AMD EPYC, Intel Xeon).", "r²SCAN relaxation in our DFT code, 4 runs (158 to 267 atoms): 188 to 1,105 s each on 16 vCPUs (Intel Xeon).", "r²SCAN single point in our DFT code (229 atoms): 381 s on 16 vCPUs (Intel Xeon).", "r²SCAN single point in our DFT code, 3 runs (158 to 267 atoms): 124 to 376 s each on 16 vCPUs (Intel Xeon)."]}